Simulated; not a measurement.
{"formula": "RbTlCuCl4", "space_group": "P2_1/m", "property": "relaxed structure and formation energy", "method": {"name": "r²SCAN+U+rVV10 (U = 3 eV on Cu)", "program": "our DFT code", "known_error": "On oxides, oxysalts and halides of mono- and divalent Cu in our tests, each left out of the fit of its elements' energies, it missed measured formation enthalpies by 0.02 eV per atom on average. Its competing phases and elements may have used any of our builds. Put on one zero, their energies agreed within 0.13 meV per atom in nine of ten, but about one magnetic run in fifty ended in another state."}, "notes": ["DFT took every step of the relaxation. No distortion of lower symmetry was looked for, except any that an order of spins or orbitals brings, so the crystal may be unstable against one.", "The values with spin–orbit coupling rest on a further run, with no atom moved and the spins started along c. All the others leave it out. In our tests on six compounds, our DFT code and VASP differed by 0.01 eV per atom on average in the coupling's effect on the formation energy.", "The hull is built from a list of measured and predicted phases of these elements, in the same method. Most of those were relaxed by a learned potential and then loosely by DFT, which in a few left the potential's cell as it was.", "The energies of the metals with a U, and of O₂, F₂ and Cl₂, each have a shift that is fitted to measured formation enthalpies.", "A label such as Cl1 counts that element's sites, in the structure's order.", "The formation energy is relative to bcc Rb, hcp Tl, Cu's fitted energy and Cl₂'s fitted energy.", "Our list of phases has no other structure of this formula, so none was compared.", "Its gap is called direct or indirect in the zone of the magnetic cell, which is twice as large as the crystal's primitive cell and folds its bands.", "In our tests on five chlorides and bromides, the gap in r²SCAN with a U was up to 1.5 eV too narrow.", "r²SCAN+U+rVV10 can choose the wrong magnetic order, or give one to a crystal that really has none.", "Where Cu is beyond divalent, the gap and the moments can be false: r²SCAN with a U gave both to LaCuO₃, whose films are paramagnetic metals (Wang et al., arXiv:2504.07369, 2025)."], "caution": "Some of these results are doubtful; see the notes after them.", "structure": {"cell": {"a": 6.526, "b": 7.138, "c": 9.162, "beta": 111.6}, "sites": [["Rb", "2e", 0.2026, 0.25, 0.0496], ["Tl", "2e", 0.2819, 0.25, 0.5732], ["Cu", "2e", 0.7783, 0.25, 0.2105], ["Cl", "2e", 0.619, 0.25, 0.385], ["Cl", "2e", 0.6532, 0.25, 0.9482], ["Cl", "4f", 0.0096, 0.0103, 0.7265]], "relaxed_in": "r²SCAN+U+rVV10 (U = 3 eV on Cu)", "before_relaxation": {"source": "a calculated one from the Alexandria database", "space_group": "P2_1/m", "cell": {"a": 6.952, "b": 7.108, "c": 9.403, "beta": 109.32}, "sites": [["Rb", "2e", 0.2064, 0.25, 0.0456], ["Tl", "2e", 0.2738, 0.25, 0.5633], ["Cu", "2e", 0.7745, 0.25, 0.2128], ["Cl", "2e", 0.5952, 0.25, 0.3712], ["Cl", "2e", 0.6613, 0.25, 0.959], ["Cl", "4f", 0.0129, 0.0046, 0.7233]]}}, "values": {"formation_energy_eV_per_atom": -1.266, "energy_above_hull_meV_per_atom": 54, "band_gap_eV": 0.97, "gap_is_direct": true, "least_direct_gap_eV": 0.97, "density_g_per_cm3": 4.14, "volume_Å3_per_atom": 28.34, "magnetic_order": "antiferromagnetic", "kind_of_order_is_decided_in_this_method": false, "net_moment_μB_per_formula_unit": 0.0, "formation_energy_with_spin_orbit_eV_per_atom": -1.24, "band_gap_with_spin_orbit_eV": 0.97, "dimensions_of_bonding": 3, "is_polar": false, "nearest_neighbours_Å": {"Cu–Cl": 2.2, "Tl–Cl": 3.15, "Rb–Cl": 3.25}, "neighbours": {"Rb": "9 Cl at 3.25 to 3.69 Å and 2 Cu at 3.49 and 3.58 Å", "Tl": "8 Cl at 3.15 to 3.62 Å [1 more Cl at 4.02 Å]", "Cu": "4 Cl (1 at 2.20, 1 at 2.24 and 2 at 2.26 Å) [CuCl₄ tetrahedron, angles 103 to 134°]", "Cl1": "1 Cu at 2.20 Å, 3 Tl (1 at 3.26 and 2 at 3.62 Å) and 1 Rb at 3.27 Å", "Cl2": "1 Cu at 2.24 Å, 4 Rb (1 at 3.36, 1 at 3.39 and 2 at 3.69 Å) and 1 Tl at 3.40 Å", "Cl3": "1 Cu at 2.26 Å, 2 Tl at 3.15 and 3.28 Å and 2 Rb at 3.25 and 3.42 Å"}, "shortest_distances_of_other_pairs_Å": {"Tl–Cu": 3.72}, "lowest_mixture_of_other_formulas": [{"formula": "RbCuCl3", "space_group": "I4/mcm", "share_of_atoms": 0.714, "formation_energy_eV_per_atom": -1.385, "structure_is_from": "the Materials Project"}, {"formula": "TlCl", "space_group": "Pm-3m", "share_of_atoms": 0.286, "formation_energy_eV_per_atom": -1.158, "structure_is_from": "the Materials Project"}], "energy_above_that_mixture_meV_per_atom": 54}, "notes_on_the_results": {"notes": ["The lowest orders that were compared lie within 1 meV per magnetic atom of each other, so in this method the crystal would order only below about 10 K, if at all, unless other pairs of spins couple more strongly.", "Through its 8 Cl, Tl shares edges with 4 Tl and 3 Cu, and corners with 2 Tl and 2 Cu. Through its 4 Cl, Cu shares edges with 3 Tl, and corners with 2 Tl. That count leaves out Rb.", "The magnetic order is undecided, since the lowest states are too close to rank with confidence.", "The gap depends on the order: in r²SCAN+U+rVV10 and on the same k-points, another state, with a net moment of 1.0 μB per formula unit, has a gap that is 0.11 eV narrower.", "Occupations of the d shells' natural orbitals, out of 1 for each spin, with U = 3 eV on Cu: Cu, majority 1.00 × 4, 0.99 and minority 1.00 × 3, 0.99, 0.45.", "The electrons with a U may settle in several states, and this is the lowest that a search found in this cell."]}, "run_times": {"relaxation_and_ground_state": ["The learned potential PET-MAD, first guess at the structure, which DFT may not use (14 atoms): 11 s on 4 vCPUs (AMD EPYC).", "Our DFT code, r²SCAN+U+rVV10 single point, 6 runs (14 atoms): from 22 s (54 k-points, light settings) to 45 s (24 k-points, spin-polarised) on 4 vCPUs (Intel Xeon), summing to 3.2 min.", "Our DFT code, r²SCAN+U+rVV10 single point, 41 runs (spin-polarised): from 7 s (14 atoms, 48 k-points, light settings) to 60 s (28 atoms, 36 k-points, light settings) on 16 vCPUs, summing to 13 min.", "Our DFT code, r²SCAN+U+rVV10 search for the lowest filling of the orbitals, 3 runs (spin-polarised, light settings): from 99 s (28 atoms, 4 k-points) to 4.7 min (14 atoms, 12 k-points) on 4 vCPUs (Intel Xeon), summing to 8.3 min.", "Our DFT code, r²SCAN+U+rVV10 search for the lowest filling of the orbitals (28 atoms, 6 k-points, spin-polarised, light settings): 24 s on 16 vCPUs (Intel Xeon).", "Our DFT code, r²SCAN+U+rVV10 relaxation, 9 runs (spin-polarised): from 16 s (14 atoms, 96 k-points, 2 steps) to 3.5 min (28 atoms, 48 k-points, 6 steps) on 16 vCPUs (Intel Xeon), summing to 7.8 min.", "Our DFT code, r²SCAN+U+rVV10 single point with band energies, 3 runs (28 atoms, spin-polarised): from 24 s (18 k-points, bands at 12 k-points) to 2.2 min (48 k-points, bands at 71 k-points) on 16 vCPUs (Intel Xeon), summing to 3.7 min.", "Our DFT code, r²SCAN+U+rVV10+SOC single point with band energies (28 atoms, 18 k-points, bands at 12 k-points): 62 s on 16 vCPUs (Intel Xeon).", "Together these used 7.7 vCPU-hours."]}}